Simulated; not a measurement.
{"formula": "NaHg2InBr4", "space_group": "P1", "property": "spin–orbit splittings at the band edges", "method": {"name": "r²SCAN with spin–orbit coupling", "program": "dft", "known_error": "In our tests on 11 semiconductors with no atom heavier than tellurium, r²SCAN's split-off energies were typically 5% under the measured ones (in Carrier and Wei, arXiv:cond-mat/0403409), while its gaps are usually too narrow, and its spin splittings have had only one test against measurement (Sakano et al., arXiv:1205.3005)."}, "notes": ["The bands, and so the gap, were made self-consistent with spin–orbit coupling, with no atom moved.", "Coordinates of k are in the reciprocal axes of the conventional cell.", "The remaining notes are on the crystal's structure and ground state.", "The gap of a halide in r²SCAN+rVV10 is typically 25 to 35% too narrow, by our tests."], "caution": "The crystal's structure or ground state is in some doubt; see the notes after the results.", "values": {"r²SCAN_gap_without_the_coupling_eV": 2.54, "r²SCAN_gap_with_the_coupling_eV": 2.54, "valence_top_at": "near k = (0.02, −0.1, 0.08)", "conduction_bottom_at": "Γ", "valence_spin_splitting_meV": 4, "conduction_spin_splitting_meV": 0, "conduction_spin_splitting_coefficient_α_eV_Å": "under 0.05"}, "structure": {"cell": {"a": 6.691, "b": 6.82, "c": 6.938, "alpha": 70.87, "beta": 61.37, "gamma": 80.52}, "sites": [["Na", "1a", 0, 0, 0], ["Hg", "1a", -0.0303, 0.2468, 0.3251], ["Hg", "1a", 0.3628, 0.2435, 0.5182], ["In", "1a", 0.6606, 0.6108, 0.8009], ["Br", "1a", 0.0296, 0.7042, 0.759], ["Br", "1a", 0.3262, 0.7287, 0.1183], ["Br", "1a", 0.6494, 0.7375, 0.4227], ["Br", "1a", 0.6235, 0.2191, 0.9269]], "relaxed_in": "r²SCAN+rVV10", "starting_structure": "a calculated one from the Alexandria database"}, "ground_state": {"method": "r²SCAN+rVV10", "program": "dft", "energy_above_hull_meV_per_atom": 125, "magnetic_order": "none"}, "notes_on_the_results": {"notes": ["Without the coupling, neither edge is a threefold level that lies clear of the other bands, so no split-off energy is given.", "Spins at the valence edge: the band's two branches lie 3.6 meV apart. The edge lies 0.149 Å⁻¹ from Γ, where time reversal makes them meet, and 5.0 meV higher than the band there. That is more than the splitting, so the edge has been moved by something else, and no linear coefficient describes it.", "Spins at the conduction edge: the band's two branches lie within 1 meV of each other. Near Γ they have no splitting that is linear in k, or one with a coefficient under 0.05 eV Å. The fit gives about 0.044, which is too small to be resolved here.", "The remaining notes are on the crystal's structure and ground state.", "The crystal's relaxation moved far from the starting structure."]}, "run_times": {"this_property": ["r²SCAN single point (8 atoms, 48 k-points): 16 s on 4 vCPUs (Intel Xeon).", "r²SCAN single point (8 atoms, 180 k-points): 19 s on 16 vCPUs (Intel Xeon).", "r²SCAN single point with band energies (8 atoms, 48 k-points, bands at 112 k-points): 16 s on 16 vCPUs (Intel Xeon).", "r²SCAN single point with band energies (8 atoms, 48 k-points, bands at 8 k-points): 19 s on 4 vCPUs (Intel Xeon).", "r²SCAN+SOC single point with band energies (8 atoms, 48 k-points, with a search for the band edges over many further k-points): 73 s on 16 vCPUs (Intel Xeon).", "Together these used 31 vCPU-minutes."]}}